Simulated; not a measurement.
{"formula": "MgNiBi", "space_group": "F-43m", "property": "optical response and colour of a metal", "method": {"name": "r²SCAN", "program": "dft", "known_error": "In our tests on 21 metals, its reflectance near 633 nm missed the measured one by 4 percentage points in the median, but by 19 to 28 in copper, TiN and AuAl₂, and in an earlier test by 38 in VN."}, "notes": ["The spectrum is that of independent particles, without local fields or spin–orbit coupling. The free electrons' damping isn't calculated, but taken as 0.1 eV. The transitions between bands are smeared by 0.1 eV, and their lifetimes, which would smooth peaks and dips, are left out.", "A reflectance is a flat surface's at normal incidence, and the colour is that of its mirror reflection in daylight. They and ε are means over polarisations. The film is free-standing and has that mean ε, and the sunlight is AM1.5G. The sphere is far smaller than the wavelength, and a value for a range is a mean over photon energy. The dip is the lowest clear local minimum from 390 to 750 nm, and its place is only rough.", "The lowest plasmon is taken as the first energy at which ε₁ rises through zero with an ε₂ under 2, or under 5 if that zero is sharp. The strongest peak of energy loss can lie far higher."], "values": {"unscreened_plasma_energy_of_free_electrons_eV": 5.67, "lowest_plasmon_eV": 1.95, "interband_onset_eV": null, "width_of_clear_window_above_plasmon_eV": 0.0, "reflectance_percent": {"450 nm": 52, "550 nm": 28, "633 nm": 27, "650 nm": 36}, "permittivity_at_633_nm": {"ε1": 0.26, "ε2": 4.2}, "dip_in_reflectance": {"wavelength_nm": 600, "reflectance_percent": 16}, "interband_ε2": {"0.5 eV": 15, "0.75 eV": 20, "1 eV": 9.4, "1.25 eV": 5.0, "1.5 eV": 7.5, "2 eV": 3.1, "3 eV": 23, "5 eV": 12}, "colour_CIELAB": {"L*": 60, "a*": 3, "b*": -29, "C*": 29}, "sunlight_absorbed_by_an_opaque_piece_percent": 46, "daylight_through_a_10_nm_film_percent": 57, "absorption_of_a_small_sphere_in_water_um2_per_um3": {"400 to 700 nm": 12, "700 to 1350 nm": 12}, "mean_interband_ε2_from_800_to_2500_nm": 12}, "structure": {"cell": {"a": 6.2}, "sites": [["Mg", "4a", 0, 0, 0], ["Ni", "4c", 0.25, 0.25, 0.25], ["Bi", "4b", 0.5, 0.5, 0.5]], "relaxed_in": "r²SCAN", "starting_structure": "a calculated one from the Materials Project"}, "ground_state": {"method": "r²SCAN", "program": "dft", "energy_above_hull_meV_per_atom": 0, "magnetic_order": "none"}, "notes_on_the_results": {"notes": ["With the transitions between bands, the lowest plasmon lies at 1.95 eV, where the mean ε₁ rises through zero and ε₂, with the free electrons' part, is 4.4. With such a loss a zero counts only if its width is under a fifth of its energy, and this one's is 0.38 eV.", "Up to 8 eV, the mean ε₂ of the transitions between bands has local peaks of 22 at 0.7 eV, 8.7 at 1.6 eV, 31 at 2.9 eV and 13 at 5.2 eV. It is already over 1 at 0.3 eV, the lowest energy that is looked at, so no onset is given. It is over 1 at the plasmon, so no clear window, in which it would stay under 1, opens there.", "Between 0.5 and 5 eV, a small sphere of it in water absorbs with its most prominent peak at 3.50 eV, where its cross-section for each volume is 57 μm² per μm³ and ε is −2.2 + 6.3i. The sphere's plasmon needs ε₁ near −3.5 and a small ε₂."]}, "run_times": {"this_property": ["r²SCAN single point with independent-particle optics (3 atoms, 1,024 k-points, 23 empty bands): 39 s on 4 vCPUs (Intel Xeon)."]}}